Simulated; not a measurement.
{"series": "The resistance of grain boundaries in TiN (rock salt): the misorientation of the (310) twin, on other planes through [001]", "what_changes": "the plane's inclination to (310). A member keeps its usual name, which may be another description of the same boundary.", "about": "These values are gathered from the members' own records, and the series may have further members that aren't given here. A pair of members is compared in the methods that have both. The methods disagree on it if two put it in opposite orders, each by more than any stated margin, and it's otherwise too close to tell if one is within that margin. Signs are counted likewise. A percentage is null where the mean size is within the margin. Agreement between methods doesn't show that they're right.", "quantities": [{"quantity": "the specific resistance at 300 K, in fΩ m²", "methods_and_checks": ["Landauer transmission from plane-wave DFT, in r²SCAN, PBEsol and LAK (the meta-GGA of Lebeda, Aschebrock and Kümmel), across one flat, ordered boundary that r²SCAN relaxed from potentials' proposals. The resistance leaves out the perfect crystals' ballistic one. We found no usable measurement of the resistance of a boundary or fault in such a compound. On elemental metals' clean boundaries this method missed its lab check, as in earlier studies, since real polycrystals resisted up to several times as much."], "members": [{"member": "Σ5 (310)[001] symmetric tilt boundary, at 0.0°", "note": "In the transmission's longer slab r²SCAN leaves a force of 0.21 eV/Å on a relaxed atom.", "r²SCAN": 1.61, "PBEsol": 1.49, "LAK": 1.64}, {"member": "Σ5 (430)/(100)[001] asymmetric tilt boundary, at 18.4°", "note": "In the transmission's longer slab r²SCAN leaves a force of 0.22 eV/Å on a relaxed atom.", "r²SCAN": 1.78, "PBEsol": 1.69, "LAK": 1.82}, {"member": "Σ5 (110)/(7-10)[001] asymmetric tilt boundary, at 26.6°", "note": "In the transmission's longer slab r²SCAN leaves a force of 0.22 eV/Å on a relaxed atom.", "r²SCAN": 1.91, "PBEsol": 1.82, "LAK": 1.95}, {"member": "Σ5 (210)[001] symmetric tilt boundary, at 45.0°", "note": "In the transmission's longer slab r²SCAN leaves a force of 0.14 eV/Å on a relaxed atom.", "r²SCAN": 1.8, "PBEsol": 1.75, "LAK": 1.87}], "agreement": {"margin": 0.02, "all methods": {"on_each_member's_sign": {"agree": 4, "disagree": 0}, "on_each_pair's_order": {"agree": 5, "disagree": 0, "too_close_to_tell": 1}}, "PBEsol against r²SCAN": {"on_each_member's_sign": {"agree": 4, "disagree": 0}, "on_each_pair's_order": {"agree": 5, "disagree": 0, "too_close_to_tell": 1}, "mean_difference": -0.0875, "mean_absolute_difference_as_percent_of_the_mean_size": 4.9, "mean_absolute_difference_in_changes_between_members_as_percent_of_their_mean_size": 22.8}, "LAK against r²SCAN": {"on_each_member's_sign": {"agree": 4, "disagree": 0}, "on_each_pair's_order": {"agree": 5, "disagree": 0, "too_close_to_tell": 1}, "mean_difference": 0.045, "mean_absolute_difference_as_percent_of_the_mean_size": 2.5, "mean_absolute_difference_in_changes_between_members_as_percent_of_their_mean_size": 13.0}}}]}